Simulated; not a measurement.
{"formula": "Zn2GeSiP4", "space_group": "I-4", "property": "point defect", "of": {"defect": "Si on Ge's site"}, "method": {"name": "r²SCAN supercell at one k-point, searched from several starting structures in PBEsol, corrected for its size, and set against HSE06's band edges", "program": "VASP 6.6.1, with our DFT code for the band edges and the permittivity, and pydefect 0.10.1 for the correction"}, "notes": ["Charges from +2 to −2 were calculated, in a supercell of 48 atoms whose images lie 10.1 Å apart. There, at one mean-value k-point, away from Γ, VASP relaxed 17 defect structures with PBEsol, and then, with r²SCAN, the best at each charge that the defect held. A relaxation stops, often at its first step in the second functional, once it is predicted to gain under 4 meV more in the first or 8 meV in the second, and that gain is counted. One that runs out of steps may have up to 50 meV left. The size correction (after Kumagai and Oba) uses a static permittivity of 11.7 to 11.9 by axis.", "An electron that might trap itself beside it wasn't sought. Only the nearest neighbours are listed, so longer bonds may be left out.", "The remaining notes are on the crystal's structure and ground state.", "The gap in r²SCAN is typically 20 to 30% too narrow, by our tests."], "caution": "Some of these results are doubtful; see the notes after them.", "structure": {"cell": {"a": 5.413, "c": 10.595}, "sites": [["Zn", "2a", 0, 0, 0], ["Zn", "2c", 0, 0.5, 0.25], ["Ge", "2b", 0, 0, 0.5], ["Si", "2d", 0, 0.5, 0.75], ["P", "8g", 0.2395, 0.2563, 0.6277]], "relaxed_in": "r²SCAN", "starting_structure": "a calculated one from the Open Quantum Materials Database"}, "values": {"host_band_gap_eV": 1.89, "stable_charges": [0], "transition_levels": [], "formation_energy_with_fermi_level_at_valence_band_top_eV": {"0": 0.0}, "formation_energy_with_fermi_level_in_mid_gap_eV": 0.0, "growth_for_these_energies": {"favours_the_defect": "most", "chemical_potentials_from_elements_at_0_K_eV": {"Si": -0.46, "Ge": 0.0}, "in_equilibrium_with": ["solid ZnGeP₂ from the Materials Project", "solid ZnSiP₂ from the Materials Project"]}}, "ground_state": {"method": "r²SCAN", "program": "our DFT code", "energy_above_hull_meV_per_atom": 0, "magnetic_order": "none"}, "notes_on_the_results": {"notes": ["Aligned by the mean electrostatic potential, HSE06's valence-band top lies 0.30 eV below r²SCAN's, and its conduction-band bottom 0.17 eV above r²SCAN's, whose gap is 1.41 eV with the supercell's settings. Unless it is said below, a deep level stays put while those edges move, so its depth changes by that edge's shift.", "The defect is neutral at every Fermi level, with no level in the gap.", "At a charge of 0, it has 4 P at 2.26 Å, where Ge had 4 P at 2.33 Å.", "With the Fermi level at the valence-band top, the formation energy is 1.84 eV at a charge of +2. By these runs that charge is never stable, and in a larger cell the defect may not keep it."], "on_the_method": {"known_error": "This sort of defect wasn't checked systematically, but donors' levels deeper than 0.1 eV were 0.4 eV from measured ones on average, and anion vacancies' 0.6 eV; formation energies were 0.5 eV off for Schottky and Frenkel pairs, nearly all in halides, and a like calculation of neutral oxygen vacancies was 0.8 eV off."}}, "run_times": {"this_property": ["Our DFT code, r²SCAN single point (8 atoms, 75 k-points): 7 s on 4 vCPUs (AMD EPYC).", "Our DFT code, HSE06 single point with band energies, 2 runs (8 atoms, 5×5×5 k-mesh): 62 s (bands at 1 k-point) and 91 s (bands at 3 k-points) on 16 vCPUs (AMD EPYC).", "Our DFT code, r²SCAN single point with band energies (8 atoms, 128 k-points, bands at 4 k-points): 10 s on 4 vCPUs (AMD EPYC).", "Our DFT code, r²SCAN DFPT Γ-point phonons, permittivity and Born charges with their ground state (8 atoms, 5×5×5 k-mesh, further k-points of its own for the field's response): 27 s on 16 vCPUs (AMD EPYC).", "pydefect, finite-size charge corrections, 14 runs: 2 to 3 s each on 4 vCPUs, summing to 30 s.", "Its runs, timed or not, include those on the perfect crystal, and any on an element, but not those behind its hull of competing phases."]}}